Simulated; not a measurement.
{"formula": "BaIrIn6", "space_group": "P4/mmm", "property": "plasma frequency and Fermi velocity", "method": {"name": "r²SCAN", "program": "The DFT code and BoltzTraP2 26.3.1", "known_error": "In our tests on 28 metals, its plasma frequencies missed the measured ones by 13% in the median and were mostly too high, most of all in the magnets Fe and FeSn, at 1.7 and 2.6 times the measured."}, "notes": ["BoltzTraP2 interpolated the bands from 252 irreducible k-points. The sums over the Fermi surface are at 300 K, without spin–orbit coupling. The plasma frequency is Drude's, unscreened. All electrons are taken to have one mean free path λ, which isn't calculated. Correlations that make electrons heavier are left out."], "values": {"plasma_frequency_eV": 4.66, "rms_fermi_velocity_1e5_m_per_s": 7.84, "resistivity_times_mean_free_path_1e-16_ohm_m2": 18.4, "lowest_plasma_frequency_eV": 3.67, "highest_plasma_frequency_eV": 5.08, "resistivity_times_mean_free_path_along_best_axis_1e-16_ohm_m2": 15.4, "resistivity_times_mean_free_path_along_worst_axis_1e-16_ohm_m2": 30.1}, "structure": {"cell": {"a": 4.713, "c": 9.451}, "sites": [["Ba", "1a", 0, 0, 0], ["Ir", "1b", 0, 0, 0.5], ["In", "2h", 0.5, 0.5, 0.1493], ["In", "4i", 0, 0.5, 0.3424]], "relaxed_in": "r²SCAN", "starting_structure": "a calculated one from the Alexandria database"}, "ground_state": {"method": "r²SCAN", "program": "dft", "energy_above_hull_meV_per_atom": 29, "magnetic_order": "none"}, "notes_on_the_results": {"notes": ["The plasma frequency is 5.08 eV in the ab plane and 3.67 along c, with a root mean square of 4.66. On their own k-mesh, these sums have 0.35 states per eV and atom at the Fermi level.", "The resistivity times λ is 15.4 × 10⁻¹⁶ Ω m² in the ab plane and 30.1 along c, with a harmonic mean of 18.4."]}, "run_times": {"this_property": ["r²SCAN single point with band energies, 2 runs (8 atoms, 216 k-points): 17 s (bands at 50 k-points) and 27 s (bands at 105 k-points) on 4 vCPUs (AMD EPYC).", "r²SCAN single point with band energies, 3 runs (8 atoms, 216 k-points): from 16 s (bands at 252 k-points) to 22 s (bands at 320 k-points) on 16 vCPUs (AMD EPYC), summing to 57 s.", "BoltzTraP2, band interpolation and Boltzmann transport, 3 runs (8 atoms, 4 bands): from 5 s (50 irreducible k-points) to 7 s (105 irreducible k-points) on 4 vCPUs (AMD EPYC), summing to 18 s.", "Together these used 19 vCPU-minutes."]}}